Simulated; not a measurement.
{"formula": "Mg2Ag6Ga3", "space_group": "P-1", "property": "plasma frequency and Fermi velocity", "method": {"name": "r²SCAN", "program": "The DFT code and BoltzTraP2 26.3.1", "known_error": "In our tests on 28 metals, its plasma frequencies missed the measured ones by 13% in the median and were mostly too high, most of all in the magnets Fe and FeSn, at 1.7 and 2.6 times the measured."}, "notes": ["BoltzTraP2 interpolated the bands from 12508 irreducible k-points. The sums over the Fermi surface are at 300 K, without spin–orbit coupling. The plasma frequency is Drude's, unscreened. All electrons are taken to have one mean free path λ, which isn't calculated. Correlations that make electrons heavier are left out."], "values": {"plasma_frequency_eV": 5.49, "rms_fermi_velocity_1e5_m_per_s": 9.08, "resistivity_times_mean_free_path_1e-16_ohm_m2": 15.8, "lowest_plasma_frequency_eV": 4.95, "highest_plasma_frequency_eV": 6.17, "resistivity_times_mean_free_path_along_best_axis_1e-16_ohm_m2": 13.5, "resistivity_times_mean_free_path_along_worst_axis_1e-16_ohm_m2": 18.1}, "structure": {"cell": {"a": 5.003, "b": 6.79, "c": 6.961, "alpha": 107.38, "beta": 109.07, "gamma": 106.07}, "sites": [["Mg", "2i", 0.2735, 0.7731, 0.6818], ["Ag", "2i", 0.2475, 0.0831, 0.4454], ["Ag", "2i", 0.2775, 0.4451, 0.2891], ["Ag", "2i", 0.305, 0.7566, 0.0965], ["Ga", "1a", 0, 0, 0], ["Ga", "2i", 0.2037, 0.3622, 0.7922]], "relaxed_in": "r²SCAN", "starting_structure": "a calculated one from the Alexandria database"}, "ground_state": {"method": "r²SCAN", "program": "dft", "energy_above_hull_meV_per_atom": 32, "magnetic_order": "none"}, "notes_on_the_results": {"notes": ["The plasma frequency is 6.17 eV at 14° from [111], 5.27 at 8° from a and 4.95 at 5° from [01−1], with a root mean square of 5.49. On their own k-mesh, these sums have 0.25 states per eV and atom at the Fermi level.", "The resistivity times λ is 13.5 × 10⁻¹⁶ Ω m² at 10° from [111], 16.6 at 6° from a and 18.1 at 5° from [01−1], with a harmonic mean of 15.8."]}, "run_times": {"this_property": ["r²SCAN single point with band energies, 24 runs (11 atoms, 252 k-points): from 21 s (bands at 221 k-points) to 47 s (bands at 1,042 k-points) on 16 vCPUs (AMD EPYC), summing to 14 min.", "BoltzTraP2, band interpolation and Boltzmann transport, 3 runs (11 atoms): from 10 s (6 bands, 527 irreducible k-points) to 15 s (6 bands, 1,522 irreducible k-points) on 4 vCPUs (AMD EPYC), summing to 36 s.", "BoltzTraP2, band interpolation and Boltzmann transport, 2 runs (11 atoms, 6 bands): 2.9 min (4,216 irreducible k-points) and 9.6 min (12,508 irreducible k-points) on 32 vCPUs (AMD EPYC).", "Together these used 10 vCPU-hours."]}}